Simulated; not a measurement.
{"formula": "CrNiP2", "space_group": "P6_3/mmc", "property": "relaxed structure and formation energy", "method": {"name": "r²SCAN", "program": "dft", "known_error": "On magnetic metals in our tests, it missed measured formation enthalpies by 0.08 eV per atom and volumes by 2% on average. Its competing phases and elements may have used any of our builds. Put on one zero, their energies agreed within 0.13 meV per atom in nine of ten, but about one magnetic run in fifty ended in another state."}, "notes": ["A learned potential took the relaxation's first steps, and DFT finished it. No distortion of lower symmetry was looked for, except any that an order of spins or orbitals brings, so the crystal may be unstable against one.", "The hull is built from a list of measured and predicted phases of these elements, in the same method. Most of those were relaxed by a learned potential and then loosely by DFT, which in a few left the potential's cell as it was.", "In our tests the cohesive energies of 22 transition metals missed by 0.4 eV per atom on average, and a compound carries its elements' errors in proportion.", "The states at the Fermi level are averaged over about 0.1 eV.", "r²SCAN puts the magnetic metals Cr, Fe and Co too low in energy beside many of their compounds, so one that has been made can seem unstable, most of all where that element is among its competing phases. In our tests, the formation energies of CoSb, Co₂P, Zr₂Co, HfCo₂, FeGe, FeSi and Cr₃Si lay about 0.1 to 0.2 eV per atom above measured ones, but those of Pt's alloys with Cr or Fe (CrPt₃, FePt, FePt₃ and Fe₃Pt) lay about as far below.", "r²SCAN can give a metal moments that are too large, or that the real one lacks, and can choose the wrong order."], "caution": "Some of these results are doubtful; see the notes after them.", "values": {"formation_energy_eV_per_atom": -0.431, "energy_above_hull_meV_per_atom": 106, "cohesive_energy_eV_per_atom": 4.16, "band_gap_eV": 0.0, "states_at_fermi_level_per_eV_per_atom": 0.4, "unenhanced_sommerfeld_coefficient_mJ_per_K2_per_mol_of_atoms": 0.94, "density_g_per_cm3": 5.72, "volume_Å3_per_atom": 12.53, "magnetic_order": "antiferromagnetic", "kind_of_order_is_decided_in_this_method": true, "net_moment_μB_per_formula_unit": 0.0, "dimensions_of_bonding": 3, "is_polar": false, "nearest_neighbours_Å": {"Ni–P": 2.3, "Cr–P": 2.35}, "neighbours": {"Cr": "6 P at 2.35 Å and 2 Ni at 2.67 Å [CrP₆ trigonal prism]", "Ni": "6 P at 2.30 Å and 2 Cr at 2.67 Å [NiP₆ octahedron]", "P": "3 Ni at 2.30 Å and 3 Cr at 2.35 Å"}, "shortest_distances_of_other_pairs_Å": {"Cr–Cr": 3.29, "Ni–Ni": 3.29}, "lowest_mixture_of_other_formulas": [{"formula": "CrNiP", "space_group": "Pnma", "share_of_atoms": 0.375, "formation_energy_eV_per_atom": -0.612, "structure_is_from": "the Materials Project"}, {"formula": "NiP2", "space_group": "Pnnm", "share_of_atoms": 0.375, "formation_energy_eV_per_atom": -0.436, "structure_is_by_analogy": true}, {"formula": "CrP", "space_group": "Pnma", "share_of_atoms": 0.25, "formation_energy_eV_per_atom": -0.571, "structure_is_from": "the Materials Project"}], "energy_above_that_mixture_meV_per_atom": 106}, "structure": {"cell": {"a": 3.293, "c": 10.68}, "sites": [["Cr", "2b", 0, 0, 0.25], ["Ni", "2a", 0, 0, 0], ["P", "4f", "1/3", "2/3", 0.1214]], "relaxed_in": "r²SCAN", "before_relaxation": {"source": "a guess, made by putting other elements into another crystal's structure, and relaxing or resizing it with learned potentials", "space_group": "P6_3/mmc", "cell": {"a": 3.269, "c": 10.593}, "sites": [["Cr", "2b", 0, 0, 0.25], ["Ni", "2a", 0, 0, 0], ["P", "4f", "1/3", "2/3", 0.1223]]}}, "notes_on_the_results": {"notes": ["Through its 6 P, Cr shares faces with 2 Ni, edges with 6 Cr, and corners with 12 Ni. Through its 6 P, Ni shares faces with 2 Cr, edges with 6 Ni, and corners with 12 Cr.", "The formation energy is relative to antiferromagnetic bcc Cr, ferromagnetic fcc Ni and black P (measured enthalpies usually start from red P or else from white P, which lies higher).", "Another structure of this formula, one from our own calculations in space group Pmn2_1, lies 62 meV per atom below the crystal. That structure has a formation energy of −0.493 eV per atom and 11.9 Å³ per atom, and is listed with 8 atoms in its primitive cell. On its own mesh of k-points, that structure's gap is zero in r²SCAN.", "The NiP₂ in the mixture lies 20 meV per atom below a measured form, which is in space group C2/c (COD 1526196).", "The relaxed crystal is itself among the listed phases, one built by analogy with a form of WNiP₂.", "In its magnetic order, a distortion strains the crystal by up to 0.5% and shifts atoms by up to 0.01 Å, which is averaged out in the structure that is given."]}, "run_times": {"relaxation_and_ground_state": ["The learned potential PET-OMat, first guess at the structure, which DFT may not use (8 atoms): 8 s on 4 vCPUs (AMD EPYC).", "r²SCAN single point, 11 runs (8 atoms): from 5 s (147 k-points, spin-polarised) to 23 s (484 k-points, spin-polarised, light settings) on 4 vCPUs (Intel Xeon), summing to 2.3 min.", "r²SCAN single point, 13 runs: from 11 s (16 atoms, 200 k-points, spin-polarised, light settings) to 1.7 min (32 atoms, 320 k-points, spin-polarised) on 16 vCPUs (Intel Xeon), summing to 8.3 min.", "r²SCAN relaxation, 2 runs (8 atoms, 484 k-points): 11 s (6 steps) and 16 s (5 steps) on 4 vCPUs (Intel Xeon).", "r²SCAN relaxation, 5 runs (spin-polarised): from 15 s (8 atoms, 484 k-points, 9 steps) to 2.3 min (32 atoms, 108 k-points, 7 steps) on 16 vCPUs (Intel Xeon), summing to 4.7 min.", "r²SCAN single point with band energies (32 atoms, 320 k-points, bands at 135 k-points, spin-polarised): 2.5 min on 16 vCPUs (Intel Xeon).", "Together these used 4.3 vCPU-hours."]}}